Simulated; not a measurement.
{"formula": "CdMoTeO6", "space_group": "P-42_1m", "property": "point defect", "of": {"defect": "Tm on Cd's site"}, "method": {"name": "DD-RSH-CAM supercell at one k-point, with the atoms held where r²SCAN+rVV10 left them after a search in PBEsol, and corrected for its size, with the 4f electrons of Tm held in the core, as many as Tm³⁺ has", "program": "VASP 6.6.1, with our DFT code for the band gap and the permittivities, and pydefect 0.10.1 for the correction", "known_error": "This sort of defect wasn't checked systematically, but donors' levels deeper than 0.1 eV were 0.4 eV from measured ones on average, and anion vacancies' 0.2 eV; any level at which the 4f shell of Tm gains or loses an electron is missing, and so is any charge that needs one."}, "notes": ["Charges from +1 to −1 were calculated, in a supercell of 72 atoms whose images lie 10.5 Å apart. There, at one mean-value k-point, away from Γ, VASP relaxed ten defect structures with PBEsol, and then, with r²SCAN+rVV10, the best at each charge that the defect held. A relaxation stops, often at its first step in the second functional, once it is predicted to gain under 4 meV more in the first or 8 meV in the second, and that gain is counted. One that runs out of steps may have up to 50 meV left. The size correction (after Kumagai and Oba) uses a static permittivity of 8 to 31 by axis.", "Only the nearest neighbours are listed, so longer bonds may be left out.", "The remaining notes are on the crystal's structure and ground state.", "In a wide-gap oxide of Ti, V, Nb, Ta, Mo or W, the gap in r²SCAN+rVV10 is typically 0 to 15% below the measured edge of absorption, by our tests."], "caution": "Some of these results are doubtful; see the notes after them.", "structure": {"cell": {"a": 5.261, "c": 8.991}, "sites": [["Cd", "2a", 0, 0, 0], ["Mo", "2c", 0, 0.5, 0.3155], ["Te", "2c", 0, 0.5, 0.7383], ["O", "4e", 0.1821, 0.6821, 0.4321], ["O", "4e", 0.2823, 0.7823, 0.7869], ["O", "4e", 0.306, 0.806, 0.1258]], "relaxed_in": "r²SCAN+rVV10", "starting_structure": "a measured one from the Crystallography Open Database"}, "values": {"host_band_gap_eV": 5.23, "stable_charges": null, "transition_levels": [{"charges": "+1/0", "above_valence_band_eV": null, "below_conduction_band_eV": null}]}, "ground_state": {"method": "r²SCAN+rVV10", "program": "our DFT code", "energy_above_hull_meV_per_atom": 9, "magnetic_order": "none"}, "notes_on_the_results": {"notes": ["VASP then ran DD-RSH-CAM on two of the defect's structures and on the perfect cell, with the atoms held. Those are the states that were stable in r²SCAN or might become so, and the hybrid hasn't tested any other charge. The valence-band top is the perfect cell's highest level, moved by r²SCAN's step from its k-point to the true top, and the gap of 5.2 eV is DD-RSH-CAM's by our DFT code. These values leave out spin–orbit coupling, which narrows the ground state's gap by 0.03 eV. DD-RSH-CAM's share of exact exchange falls from 100% at short range to 22% at long range, which is the inverse of the crystal's electronic permittivity, and is half way between at 0.3 Å. Where a band edge is made of d levels whose shell isn't full, DD-RSH-CAM's gap can be far too wide: by 1 to 3 eV in the monoxides from MnO to NiO (Liu et al., 2020, J. Phys.: Condens. Matter 32, 015502). In our tests it is 0.7 eV too wide in TiO₂, whose shell is empty, and in LiCoO₂, whose cobalt has no moment, it is 6.5 eV where HSE06 gives 4.2.", "The study in r²SCAN has these doubts. An electron traps itself beside it by 0.81 eV, and in the perfect crystal by 0.66 eV, so the defect hardly binds it, and the energy and levels at a charge of 0 aren't counted. The hybrid ran only on its structures, so a level beside a charge of 0 isn't settled here either.", "As the Fermi level rises through the gap, the defect's charge seems to go from +1 to 0. (+1/0) isn't settled, and came out 4.30 eV above the valence-band top and 0.93 eV below the conduction-band bottom. No negative state was found to be stable in the gap (but no starting structure put a second electron into the first one's distortion).", "Counting from the valence-band top, the study from r²SCAN+rVV10's energies, in HSE06's gap of 4.3 eV, has (+1/0) at 3.51 eV. That puts (+1/0) 0.81 eV below HSE06's conduction-band bottom. That study's energy at a charge of 0 isn't plain r²SCAN's, whose self-interaction tends to spread a carrier. The trapped electron's energy is taken from its orbital, as calculated in the same structure without that carrier. Not all of that study's levels are settled.", "At a charge of +1, it has 8 O at 2.20 to 2.52 Å, where Cd had 8 O at 2.22 to 2.68 Å. At a charge of 0, with one unpaired electron and 86% of the atoms' spin on one Mo, it has 8 O at 2.18 to 2.55 Å, where Cd had 8 O at 2.22 to 2.68 Å.", "At a charge of 0, DD-RSH-CAM leaves a force of 0.8 eV/Å, net of any in the perfect cell, on an atom, so that state might gain up to some tenths of an eV by relaxing. With self-interaction taken out, the study in r²SCAN traps an electron 0.81 eV from the conduction-band bottom, at a charge of 0. Methods can differ by half an eV or more on such a carrier, even on one structure.", "The 4f electrons of Tm are held in the core, so any band edge, level or trapping that they would bring is left out. At a charge of −1 the extra electrons spread widely from each of the search's usual starting structures that settled in PBEsol, whose conduction band lies too low. So four distorted starting structures were relaxed again at a k-point where that band lies 0.27 eV higher. None gave a settled structure with those electrons localised in the gap. A DX centre isn't ruled out."]}, "run_times": {"this_property": ["Our DFT code, r²SCAN DFPT permittivity and Born charges with their ground state (18 atoms, 36 k-points, further k-points of its own for the field's response): 14 s on 16 vCPUs (Intel Xeon).", "Our DFT code, RPA@r²SCAN dielectric matrix at one q-point with its ground state (18 atoms, 4 k-points, 1,038 empty bands, 150 eV screening cutoff): 19 s on 16 vCPUs (AMD EPYC).", "Our DFT code, DD-RSH-CAM single point (18 atoms, 32 k-points): 46 s on 16 vCPUs (Intel Xeon).", "Our DFT code, DD-RSH-CAM's screened stand-in single point with band energies (18 atoms, 32 k-points, bands at 3 k-points): 86 s on 16 vCPUs (Intel Xeon).", "Our DFT code, r²SCAN single point, 2 runs (18 atoms): 18 s (36 k-points) and 24 s (150 k-points) on 4 vCPUs (AMD EPYC).", "Our DFT code, r²SCAN single point with band energies, 3 runs (18 atoms, 36 k-points): from 20 s (bands at 29 k-points) to 32 s (bands at 45 k-points) on 4 vCPUs (AMD EPYC), summing to 72 s.", "Our DFT code, HSE06 single point with band energies (18 atoms, 32 k-points, bands at 3 k-points): 69 s on 16 vCPUs (AMD EPYC).", "Our DFT code, r²SCAN single point with band energies (18 atoms, 72 k-points, bands at 4 k-points): 15 s on 4 vCPUs (AMD EPYC).", "Our DFT code, r²SCAN DFPT Γ-point phonons, permittivity and Born charges with their ground state (18 atoms, 36 k-points, further k-points of its own for the field's response): 37 s on 16 vCPUs (AMD EPYC).", "pydefect, finite-size charge corrections, 15 runs: 2 to 3 s each on 4 vCPUs, summing to 34 s.", "Its runs, timed or not, include those on the perfect crystal, and the semilocal search for the defect's structures."]}}